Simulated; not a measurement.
{"formula": "Sr6N3I2Cl", "space_group": "P-3m1", "property": "Bader charges", "method": {"name": "r²SCAN+rVV10, with Bader's analysis of the density", "program": "our DFT code", "known_error": "In our tests on over 100 crystals, our DFT code's and VASP's mean charges of an element differed by 0.01 e in the median, and by about 0.3 e at most, in perchlorates, where our DFT code's match a calculation with all the electrons."}, "notes": ["A Bader charge is not an oxidation state: in a salt it's usually smaller, and in an alloy it also counts how the atoms share the space.", "Our own script averages the atoms' charges, and gives any maximum of the density on a bond between two like atoms of a non-metal or metalloid to those atoms.", "The values leave out spin–orbit coupling.", "The remaining notes are on the crystal's structure and ground state.", "The gap in r²SCAN+rVV10 is typically 20 to 30% too narrow, by our tests."], "values": {"mean_charges_e": {"Sr": 1.42, "N": -2.01, "I": -0.82, "Cl": -0.87}, "mean_basin_volumes_Å3": {"Sr": 19.3, "N": 23.3, "I": 42.8, "Cl": 31.9}}, "structure": {"cell": {"a": 3.956, "c": 22.364}, "sites": [["Sr", "2c", 0, 0, 0.287], ["Sr", "2d", "1/3", "2/3", 0.059], ["Sr", "2d", "1/3", "2/3", 0.595], ["N", "1a", 0, 0, 0], ["N", "2d", "1/3", "2/3", 0.3461], ["I", "2d", "1/3", "2/3", 0.8271], ["Cl", "1b", 0, 0, 0.5]], "relaxed_in": "r²SCAN+rVV10", "starting_structure": "a calculated one, made by putting other elements into a structure from the Materials Project or the Crystallography Open Database and relaxing it with the learned potential PET-OMat"}, "ground_state": {"method": "r²SCAN+rVV10", "program": "our DFT code", "energy_above_hull_meV_per_atom": 4, "magnetic_order": "none"}, "run_times": {"this_property": ["Our DFT code, r²SCAN+rVV10 single point with Bader charges (12 atoms, 200 k-points): 46 s on 4 vCPUs (Intel Xeon)."]}}